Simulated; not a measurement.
{"formula": "SmS", "space_group": "Fm-3m", "property": "the elastic constants, and the bulk, shear and Young's moduli", "method": {"name": "small strains, starting from the crystal as relaxed in revPBE", "program": "our DFT code", "run_in": "revPBE", "as_run": ["Our DFT code strained the relaxed crystal, in revPBE."], "in_general": "The cell is strained slightly along each independent direction, its atoms are relaxed, and the elastic constants are read from the stresses, in the ground state's own method and magnetic order. The moduli are Hill's means for a dense polycrystal at 0 K. They say how a perfect crystal gives at first, and nothing of when it yields or breaks. Our DFT code, VASP or ABINIT gives the forces and stresses, and our own scripts fit the constants to them. Outside our DFT code they also relax the atoms, and they correct VASP's stress for its cutoff.", "caveats": ["The ground state's runs didn't search the filling of the open d or f shell, so a state of lower energy, perhaps with a gap, may have been missed.", "Its ground states have the 4f electrons of Sm in the valence, without multiplets, so a moment is a spin moment alone. The real Sm²⁺ ion has no moment in its ground state, since its orbital moment cancels its spin. So the magnetic order here isn't real, though in our tests with r²SCAN+U it moved the gap by 0.5 eV."]}, "notes": ["Our DFT code strained the relaxed crystal, in revPBE."], "values": {"bulk_modulus_in_GPa": 49, "shear_modulus_in_GPa": 38, "Young's_modulus_in_GPa": 90}, "structure": {"cell": {"a": 5.88}, "sites": [["Sm", "4a", 0, 0, 0], ["S", "4b", 0.5, 0.5, 0.5]], "relaxed_in": "revPBE", "starting_structure": "a measured one from the Crystallography Open Database"}, "notes_on_the_results": {"notes": ["Elastic constants in GPa (atoms relaxed under strains of about 2%): C₁₁ = 125, C₁₂ = 11.0, C₄₄ = 28.6.", "A polycrystal, by Hill's mean: bulk modulus 48.9 GPa, shear modulus 37.8 GPa, Young's modulus 90.2 GPa, Poisson's ratio 0.19."]}, "run_times": {"this_calculation": ["Our DFT code, revPBE relaxation in a fixed cell for the elastic constants, 2 runs (2 atoms, 20×20×20 k-mesh, spin-polarised, 1 step): 64 to 66 s each on 16 vCPUs (Intel Xeon).", "Our DFT code, revPBE relaxation in a fixed cell for the elastic constants (2 atoms, 20×20×20 k-mesh, spin-polarised, 1 step): 45 s on 4 vCPUs (Intel Xeon).", "Together these used 38 vCPU-minutes."]}}